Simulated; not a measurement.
{"formula": "BaIn2As", "space_group": "P4mm", "property": "electric field gradients and quadrupole couplings", "method": {"name": "r²SCAN+rVV10", "program": "dft", "known_error": "In our tests on 74 crystals, 83 quadrupole couplings of various elements lay typically 10% from the measured ones, and within 25% four times in five, though small ones can be far off."}, "notes": ["The gradients are for atoms at rest. Vzz is the tensor's principal value of largest size. A coupling is the size of eQVzz/h, for the isotope's tabulated quadrupole moment Q (Stone, IAEA, INDC(NDS)-0833, 2021).", "Spin–orbit coupling is left out, which can move the gradients at and beside In. In our tests it moved some heavy elements' by next to nothing, and Bi's in Bi₂Se₃ by over half."], "caution": "Some of these results are doubtful; see the notes after them.", "values": {"sites": {"Ba": {"Vzz_1e21_V_per_m2": 1.8, "asymmetry": 0.0, "isotope": "137Ba", "quadrupole_coupling_size_MHz": 10.3, "highest_NQR_line_MHz": 5.15}, "In": {"Vzz_1e21_V_per_m2": 5.52, "asymmetry": 0.47, "isotope": "115In", "quadrupole_coupling_size_MHz": 103, "highest_NQR_line_MHz": 16.9}, "As": {"Vzz_1e21_V_per_m2": 3.1, "asymmetry": 0.0, "Vzz_axis": "along c", "isotope": "75As", "quadrupole_coupling_size_MHz": 23.3, "highest_NQR_line_MHz": 11.7}}}, "structure": {"cell": {"a": 4.392, "c": 6.238}, "sites": [["Ba", "1a", 0, 0, 0], ["In", "2c", 0.5, 0, 0.4713], ["As", "1b", 0.5, 0.5, 0.7921]], "relaxed_in": "r²SCAN+rVV10", "starting_structure": "a calculated one from the Alexandria database"}, "ground_state": {"method": "r²SCAN+rVV10", "program": "dft", "energy_above_hull_meV_per_atom": 105, "magnetic_order": "none"}, "notes_on_the_results": {"notes": ["By Löwdin's projections, As's p orbital along the axis of Vzz holds 1.22 electrons, and the two across it 1.25 each on average. These counts move charge from anions to cations, so they compare only between sites with like neighbours, and to about 0.03 electron. In our tests an imbalance of under 0.2 electron followed the gradient poorly.", "At Ba and In, a coarser mesh of k-points may change the gradient by up to a quarter, or by 0.04 × 10²¹ V/m² where it is small."]}, "run_times": {"this_property": ["r²SCAN+rVV10 single point with electric field gradients, 2 runs (4 atoms): 15 s (3,042 k-points) and 29 s (8,112 k-points) on 16 vCPUs (AMD EPYC).", "r²SCAN+rVV10 single point (4 atoms, 1,694 k-points): 31 s on 4 vCPUs (AMD EPYC).", "Together these used 14 vCPU-minutes."]}}